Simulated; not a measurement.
{"formula": "C8H8Ag2N4O5S", "space_group": "P-1", "property": "spin–orbit splittings at the band edges", "method": {"name": "r²SCAN with spin–orbit coupling", "program": "dft", "known_error": "In our tests on 11 semiconductors with no atom heavier than tellurium, r²SCAN's split-off energies were typically 5% under the measured ones (in Carrier and Wei, arXiv:cond-mat/0403409), while its gaps are usually too narrow, and its spin splittings have had only one test against measurement (Sakano et al., arXiv:1205.3005)."}, "notes": ["The bands, and so the gap, were made self-consistent with spin–orbit coupling, with no atom moved.", "The crystal has an inversion, which with time reversal keeps every level twofold, so no band's spins are split.", "Coordinates of k are in the reciprocal axes of the conventional cell.", "The remaining notes are on the crystal's structure and ground state.", "r²SCAN+rVV10 puts Cu's and Ag's filled d levels too high, so such a compound's gap is typically 0.6 to 1.1 eV too narrow, and can close."], "values": {"r²SCAN_gap_without_the_coupling_eV": 1.36, "r²SCAN_gap_with_the_coupling_eV": 1.35, "valence_top_at": "near k = (0.46, 0.29, −0.42)", "conduction_bottom_at": "near k = (−0.42, 0.21, 0.54)", "valence_spin_splitting_meV": 0, "valence_spin_splitting_coefficient_α_eV_Å": 0, "conduction_spin_splitting_meV": 0, "conduction_spin_splitting_coefficient_α_eV_Å": 0}, "structure": {"cell": {"a": 7.318, "b": 8.234, "c": 10.942, "alpha": 66.75, "beta": 89.49, "gamma": 68.16}, "sites": [["Ag", "2i", 0.1012, 0.1731, 0.4314], ["Ag", "2i", 0.2341, 0.3599, 0.6295], ["C", "2i", 0.0595, 0.7182, 0.8614], ["C", "2i", 0.1677, 0.6075, 0.9909], ["C", "2i", 0.2953, 0.4178, 0.0229], ["C", "2i", 0.3082, 0.3572, 0.9185], ["C", "2i", 0.412, 0.286, 0.1574], ["C", "2i", 0.4267, 0.7817, 0.6298], ["C", "2i", 0.456, 0.3528, 0.2464], ["C", "2i", 0.4843, 0.0848, 0.2035], ["O", "2i", 0.0743, 0.8309, 0.1901], ["O", "2i", 0.1091, 0.8652, 0.3981], ["O", "2i", 0.1424, 0.5567, 0.4022], ["O", "2i", 0.2677, 0.98, 0.9946], ["O", "2i", 0.3986, 0.6807, 0.3276], ["N", "2i", 0.0693, 0.648, 0.7695], ["N", "2i", 0.1969, 0.4676, 0.7976], ["N", "2i", 0.3505, 0.9705, 0.5964], ["N", "2i", 0.3979, 0.0373, 0.6791], ["H", "2i", 0.0402, 0.1316, 0.1712], ["H", "2i", 0.1454, 0.6695, 0.0637], ["H", "2i", 0.1618, 0.0524, 0.9165], ["H", "2i", 0.2041, 0.9214, 0.069], ["H", "2i", 0.3879, 0.739, 0.5551], ["H", "2i", 0.4131, 0.2155, 0.9327], ["H", "2i", 0.4075, 0.5043, 0.2236], ["H", "2i", 0.4461, 0.0193, 0.1447], ["S", "2i", 0.1844, 0.7326, 0.331]], "relaxed_in": "r²SCAN+rVV10", "starting_structure": "a measured one from the Crystallography Open Database"}, "ground_state": {"method": "r²SCAN+rVV10", "program": "dft", "energy_above_hull_meV_per_atom": 308, "magnetic_order": "none"}, "notes_on_the_results": {"notes": ["Without the coupling, neither edge is a threefold level that lies clear of the other bands, so no split-off energy is given."]}, "run_times": {"this_property": ["r²SCAN single point, 2 runs (56 atoms): 12 s (24 k-points) and 19 s (80 k-points) on 16 vCPUs (AMD EPYC).", "r²SCAN single point with band energies, 2 runs (56 atoms, 24 k-points): 20 s (bands at 53 k-points) and 35 s (bands at 93 k-points) on 16 vCPUs (AMD EPYC).", "r²SCAN+SOC single point with band energies (56 atoms, 24 k-points, with a search for the band edges over many further k-points): 37 s on 16 vCPUs (AMD EPYC).", "Together these used 33 vCPU-minutes."]}}